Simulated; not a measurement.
{"formula": "Dy(IO3)3", "space_group": "P2_1/c", "property": "point defect", "of": {"defect": "S on O's site", "site": ["O", "4e", 0.3664, 0.6633, 0.0474]}, "method": {"name": "r²SCAN supercell at one k-point, searched from several starting structures in PBEsol, corrected for its size, and set against HSE06's band edges", "program": "VASP 6.6.1, with our DFT code for the band edges and the permittivity, and pydefect 0.10.1 for the correction"}, "notes": ["The remaining notes are on the crystal's structure and ground state.", "Dy is calculated as trivalent, with its 4f electrons held in the core, so their moment and levels are left out. Its PAW file is pslibrary's, regenerated with an added f projector that was set by agreement with VASP.", "The gap in r²SCAN is usually too narrow, but the 4f levels that are left out, above all Pr's and Tb's, can really lie inside a wide gap, and make the real one narrower still.", "The ground state's values with spin–orbit coupling are our DFT code's without it, plus the changes that VASP finds in r²SCAN, since our DFT code can't add it with our PAW files that hold 4f electrons in the core."], "caution": "Some of these results are doubtful; see the notes after them.", "values": {"host_band_gap_eV": 4.9, "stable_charges": [4, 2, 0], "further_charges_may_be_stable": true, "transition_levels": [{"charges": "+4/+2", "above_valence_band_eV": 1.36, "below_conduction_band_eV": 3.54}, {"charges": "+2/0", "above_valence_band_eV": 1.57, "below_conduction_band_eV": 3.33}], "formation_energy_with_fermi_level_at_valence_band_top_eV": {"+4": 2.43, "+3": 3.95, "+2": 5.15, "0": 8.3}, "formation_energy_with_fermi_level_in_mid_gap_eV": 8.3, "growth_for_these_energies": {"chemical_potentials_from_elements_at_0_K_eV": {"S": -6.32, "O": -0.06}, "in_equilibrium_with": ["I₂ gas at 1000 K and 1 bar", "solid DyO(IO₃) (structure by analogy)", "solid Dy₂O₂(SO₄) (structure by analogy)"]}, "capture_of_a_carrier": {"charge_before": 4, "captures": "electron", "zero_phonon_line_eV": 3.38, "relaxation_energy_eV": 0.84, "mean_phonon_energy_meV": 51, "huang_rhys_factor": 16.4, "classical_barrier_to_nonradiative_capture_eV": 1.94, "emission_peak_if_radiative_eV": 2.55, "emission_width_at_300_K_eV": 0.56}}, "structure": {"cell": {"a": 7.072, "b": 8.544, "c": 13.354, "beta": 99.3}, "sites": [["Dy", "4e", 0.17, 0.2426, 0.1452], ["I", "4e", 0.1641, 0.704, 0.1107], ["I", "4e", 0.2683, 0.025, 0.8894], ["I", "4e", 0.3298, 0.5448, 0.8558], ["O", "4e", 0.0206, 0.5268, 0.3893], ["O", "4e", 0.0313, 0.167, 0.4915], ["O", "4e", 0.1503, 0.6971, 0.8233], ["O", "4e", 0.1489, 0.5236, 0.1807], ["O", "4e", 0.2217, 0.2119, 0.8234], ["O", "4e", 0.3221, 0.0847, 0.0201], ["O", "4e", 0.3369, 0.0307, 0.2296], ["O", "4e", 0.3664, 0.6633, 0.0474], ["O", "4e", 0.4675, 0.1716, 0.6399]], "relaxed_in": "r²SCAN", "starting_structure": "a calculated one from the Materials Project"}, "ground_state": {"method": "r²SCAN", "program": "our DFT code", "energy_above_hull_meV_per_atom": 0, "magnetic_order_without_4f_moments": "none"}, "notes_on_the_results": {"notes": ["Charges from +4 to −2 were calculated, in a supercell of 104 atoms whose images lie 11.1 Å apart. There, at one mean-value k-point, away from Γ, VASP relaxed 25 defect structures with PBEsol, and then, with r²SCAN, the best at each charge that the defect held. A relaxation stops, often at its first step in the second functional, once it is predicted to gain under 4 meV more in the first or 8 meV in the second, and that gain is counted. One that runs out of steps may have up to 50 meV left. The size correction (after Kumagai and Oba) uses a static permittivity of 8.3 to 9.8 by axis. Of three sites it is on the one that is lowest at a charge of 0, by 0.61 and 0.95 eV in PBEsol. Its other charges were started only there, and on another site its levels may differ. Of the nine sites that O has, only three were calculated.", "Aligned by the mean electrostatic potential, HSE06's valence-band top lies 0.59 eV below r²SCAN's, and its conduction-band bottom 0.37 eV above r²SCAN's, whose gap is 3.94 eV with the supercell's settings. These values leave out spin–orbit coupling, which narrows the ground state's gap by 0.05 eV. The 4f electrons of Dy are held in the core, so any band edge, level or trapping that they would bring is left out. Unless it is said below, a deep level stays put while those edges move, so its depth changes by that edge's shift.", "The level (+4/+2) takes more than one electron at once (negative U), and there the charge +3 lies 0.16 eV higher. The level (+2/0) takes more than one electron at once (negative U), and there the charge +1 lies 0.60 eV higher with its hole self-trapped (and its self-interaction taken out).", "At a charge of 0, it has 1 I at 2.27 Å, where O had 1 I at 1.81 Å, and lies 0.5 Å off the site. At a charge of +2, it has 1 O at 1.57 Å, where O had 1 I at 1.81 Å (of which 1 I is now 2.56 Å away), and lies 0.7 Å off the site, and one O atom has moved 1.3 Å towards the defect's site. At a charge of −2, it has 4 I at 2.72 to 3.05 Å and 5 O at 3.03 to 3.25 Å, where O had 3 I at 1.81 to 2.92 Å and 4 O at 2.78 to 3.31 Å, and lies 0.5 Å off the site, and 2 O atoms have moved 0.9 Å off their sites. At a charge of +4, it has 2 O at 1.47 to 1.50 Å, where O had 1 I at 1.81 Å (of which 1 I is now 2.64 Å away), and lies 1.0 Å off the site, and 2 O atoms have moved 1.0 to 1.3 Å towards the defect's site.", "By these energies the crystal can't form from I₂ and O₂ at 1000 K and 1 bar (−1.06 eV for I and −1.10 eV for O), so the growth that needs the least of those gases is taken, whether or not it is the best. The competing phases have Dy only as trivalent, so a real phase with another valence could raise the defect's least cost.", "At a charge of +4 the defect can capture an electron from the conduction-band bottom, which frees 3.38 eV. The atoms then move, by 4.7 amu^½ Å in mass-weighted distance, and give 0.84 eV to phonons, so the emission peaks at 2.55 eV. Of that relaxation, 0.16 eV is the correction for the cell's size, mostly for the ions' polarisation beyond it. The motion and its forces are only those within the cell. By the forces that set off that motion, the phonons' mean energy is 51 meV, and so the Huang–Rhys factor is 16. That makes the band 0.49 eV wide at half its height in the cold, and 0.56 eV at 300 K. The two states' parabolas cross 1.9 eV up, which is the classical barrier to capture without light. Any error in HSE06's gap passes into these energies. This capture is at the level (+4/+3), 1.52 eV above the valence-band top and 3.38 eV below the conduction-band bottom. That isn't among the levels above, since the state at a charge of +3 misses being stable by 0.16 eV where it comes nearest. In that state, with one unpaired electron and 39% of the atoms' spin on one S, it has 2 O at 1.50 to 1.54 Å, where O had 1 I at 1.81 Å (of which 1 I is now 2.79 Å away), and lies 0.9 Å off the site, and one O atom has moved 1.5 Å towards the defect's site. Stiff modes rule the phonons' mean energy, so the Huang–Rhys factor is a lower bound. The electron is taken from its band's edge, though by this method it first traps itself in this crystal, by 1.29 eV, which would lower the zero-phonon line by as much. In our tests in GaN, this method's emission peaks were 0.15 to 0.9 eV too low.", "At a charge of −2, but for the move of the conduction-band bottom to HSE06's, electrons are bound hardly more deeply than in the perfect crystal, if at all, and may lie on the host. So that charge isn't counted. Whether a charge more negative than 0 is stable isn't known, since that turns on an energy that this method can't give.", "These numbers aren't settled, and are only for information. With the Fermi level at the valence-band top, the formation energy came out at 12.11 eV at a charge of −1 and 14.82 eV at −2. Counted from the valence-band top, the runs put the level (0/−2) at 3.26 eV.", "With the Fermi level at the valence-band top, the formation energy is 7.32 eV at a charge of +1. By these runs that charge is never stable.", "The size correction reaches 2.4 eV, so the energy at a charge of +4 is less sure. No charge more positive than +4 was calculated, though it may reach one, so a level may be missing, and the formation energy too high. An electron that might trap itself beside it wasn't sought. Only the nearest neighbours are listed, so longer bonds may be left out. HSE06 often makes so wide a gap too narrow, by a few tenths of an eV or, in the widest, by over 2 eV, so levels may lie further from one edge or both than is given, and one just inside the true gap may be missed. The edges' error also passes into the formation energies of charged states, and of those with a shallow or localised carrier.", "Another form of this crystal is 5 meV per atom lower, so this one may be unstable to a distortion that this supercell can't hold."], "on_the_method": {"known_error": "This sort of defect wasn't checked systematically, but donors' levels deeper than 0.1 eV were 0.4 eV from measured ones on average, and anion vacancies' 0.6 eV; formation energies were 0.5 eV off for Schottky and Frenkel pairs, nearly all in halides, and a like calculation of neutral oxygen vacancies was 0.8 eV off."}}, "run_times": {"this_property": ["Our DFT code, r²SCAN single point (52 atoms, 18 k-points): 11 s on 16 vCPUs (AMD EPYC).", "Our DFT code, HSE06 single point with band energies (52 atoms, 12 k-points, bands at 3 k-points): 6.0 min on 32 vCPUs (AMD EPYC).", "Our DFT code, r²SCAN single point with band energies (52 atoms, 24 k-points, bands at 4 k-points): 29 s on 16 vCPUs (AMD EPYC).", "Our DFT code, r²SCAN DFPT Γ-point phonons, permittivity and Born charges with their ground state (52 atoms, 18 k-points, 32-point k-mesh for the field's response in a reduced basis): 1.8 h on 16 vCPUs (AMD EPYC).", "pydefect, finite-size charge corrections, 35 runs: 1 to 5 s each on 4 vCPUs, summing to 85 s.", "Its runs, timed or not, include those on the perfect crystal, and any on an element, but not those behind its hull of competing phases."]}}